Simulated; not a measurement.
{"formula": "Ba2Sb3", "space_group": "Immm", "property": "Bader charges", "method": {"name": "r²SCAN+rVV10, with Bader's analysis of the density", "program": "our DFT code", "known_error": "In our tests on over 100 crystals, our DFT code's and VASP's mean charges of an element differed by 0.01 e in the median, and by about 0.3 e at most, in perchlorates, where our DFT code's match a calculation with all the electrons."}, "notes": ["Sites are numbered by element in the order of the structure's list, and are given only where an element's atoms differ by 0.05 e or more.", "A Bader charge is not an oxidation state: in a salt it's usually smaller, and in an alloy it also counts how the atoms share the space.", "Our own script averages the atoms' charges, and gives any maximum of the density on a bond between two like atoms of a non-metal or metalloid to those atoms.", "Electrons between the atoms, as in an electride, count as an atom's unless the density has a maximum there.", "The values leave out spin–orbit coupling."], "caution": "The crystal's structure or ground state is in some doubt; see the notes after the results.", "values": {"mean_charges_e": {"Ba": 1.27, "Sb": -0.85}, "charges_of_unlike_sites_e": {"Sb1": -0.58, "Sb2": -0.98}, "mean_basin_volumes_Å3": {"Ba": 29.3, "Sb": 40.0}}, "structure": {"cell": {"a": 4.636, "b": 7.645, "c": 10.079}, "sites": [["Ba", "4i", 0, 0, 0.275], ["Sb", "2b", 0, 0.5, 0.5], ["Sb", "4g", 0, 0.297, 0]], "relaxed_in": "r²SCAN+rVV10", "starting_structure": "a calculated one from the Alexandria database"}, "ground_state": {"method": "r²SCAN+rVV10", "program": "our DFT code", "energy_above_hull_meV_per_atom": 39, "magnetic_order": "none"}, "notes_on_the_results": {"notes": ["The remaining notes are on the crystal's structure and ground state.", "The crystal lies 39 meV per atom above another structure of this formula, one from the Materials Project in space group P2_1/c."]}, "run_times": {"this_property": ["Our DFT code, r²SCAN+rVV10 single point with Bader charges (5 atoms, 540 k-points): 25 s on 4 vCPUs (Intel Xeon)."]}}